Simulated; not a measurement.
{"formula": "Gd2YMg3Rh2Pd", "space_group": "Amm2", "property": "electric field gradients and quadrupole couplings", "method": {"name": "r²SCAN", "program": "our DFT code", "known_error": "In our tests on 74 crystals, none a known magnet or with a U, 83 quadrupole couplings lay typically 10% from the measured ones, but small ones can be far off, and in four salts with nearly degenerate d orbitals Fe's Mössbauer splittings were mostly 1.6 to 3 times too large."}, "notes": ["The gradients are for atoms at rest. Vzz is the tensor's principal value of largest size. A coupling is the size of eQVzz/h, for the isotope's tabulated quadrupole moment Q (Stone, IAEA, INDC(NDS)-0833, 2021). A site's number counts its element's sites in the structure's order.", "Spin–orbit coupling is left out, which can move the gradients at and beside Gd. In our tests it moved some heavy elements' by next to nothing, and Bi's in Bi₂Se₃ by over half.", "The gradient at Pd is what is left of large parts that cancel. In our repeats of gradients over 0.3 × 10²¹ V/m² that passed our other checks, our DFT code's and VASP's sizes differed by over a quarter at 3 of 36 sites of Pd and 12 of 55 of Pt.", "The gradient at Gd is less sure than the known error says: in our tests on three metals, Gd's was 0.4 to 1.6 times the measured one.", "The gradients are those of the magnetic state, whose order, uneven filling of the orbitals or slight distortion can give a site a gradient or an asymmetry that the structure's symmetry forbids. Where it makes a site's atoms differ, the largest is given. An NQR line leaves out the hyperfine field of that order, which would split it.", "The remaining notes are on the crystal's structure and ground state.", "r²SCAN can choose the wrong magnetic order in a metal."], "caution": "Some of these results are doubtful; see the notes after them.", "values": {"sites": {"Gd": {"Vzz_1e21_V_per_m2": 4.55, "asymmetry": 0.63, "isotope": "155Gd", "quadrupole_coupling_size_MHz": 140, "highest_NQR_line_MHz": 74.3}, "Y": {"Vzz_1e21_V_per_m2": 2.88, "asymmetry": 0.69}, "Mg1": {"Vzz_1e21_V_per_m2": -0.55, "asymmetry": 0.68, "Vzz_axis": "along c", "isotope": "25Mg", "quadrupole_coupling_size_MHz": 2.66, "highest_NQR_line_MHz": 0.743}, "Mg2": {"Vzz_1e21_V_per_m2": -0.51, "asymmetry": 0.59, "Vzz_axis": "at 48° to its shortest bond (to Pd)", "isotope": "25Mg", "quadrupole_coupling_size_MHz": 2.44, "highest_NQR_line_MHz": 0.691}, "Rh": {"Vzz_1e21_V_per_m2": 6.59, "asymmetry": 0.25}, "Pd": {"Vzz_1e21_V_per_m2": 2.51, "asymmetry": 0.53, "isotope": "105Pd", "quadrupole_coupling_size_MHz": 40.0, "highest_NQR_line_MHz": 11.4}}}, "structure": {"cell": {"a": 4.026, "b": 12.783, "c": 7.369}, "sites": [["Gd", "4d", 0, 0.2089, 0], ["Y", "2a", 0, 0, 0.374], ["Mg", "2b", 0.5, 0, 0.0377], ["Mg", "4e", 0.5, 0.1216, 0.6674], ["Rh", "4e", 0.5, 0.1673, 0.291], ["Pd", "2a", 0, 0, 0.7907]], "relaxed_in": "r²SCAN", "starting_structure": "a calculated one from the Open Quantum Materials Database"}, "ground_state": {"method": "r²SCAN", "program": "our DFT code", "energy_above_hull_meV_per_atom": 0, "magnetic_order": "antiferromagnetic", "kind_of_order_is_decided_in_this_method": false}, "notes_on_the_results": {"notes": ["At Gd, Y, Rh and Pd, a coarser mesh of k-points may change the gradient by up to a quarter, or by 0.04 × 10²¹ V/m² where it is small.", "The remaining notes are on the crystal's structure and ground state.", "The magnetic order is undecided, since the lowest states are too close to rank with confidence."]}, "run_times": {"this_property": ["Our DFT code, r²SCAN single point with electric field gradients, 2 runs (18 atoms, spin-polarised): 2.4 min (240 k-points) and 3.1 min (480 k-points) on 16 vCPUs (Intel Xeon)."]}}